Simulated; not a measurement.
{"material": "amorphous Si₀.₇Mg₀.₃O₁.₀₃N₀.₄₄ on monolayer MoS₂", "family": "amorphous insulators on monolayer channels", "design": {"channel": "MoS2", "host": "Si", "guest": "Mg", "share": 0.3, "nitrogen": 0.3}, "what": "one periodic stack of amorphous Si₀.₇Mg₀.₃O₁.₀₃N₀.₄₄ and monolayer MoS₂, with two interfaces", "formula": "Mg17Mo12H8N26O60S24Si39", "method": "A stack is periodic, with one perfect trigonal prismatic sheet of 12 formula units between the two faces of a film of the insulator. The film was melted and quenched alone by the learned potential PET-MAD, with every mass set to 25 u, and four hydrogens on each face, which extra anions balance (two H₂O in an oxide). Restraints kept it within 21 Å, the anions apart, and each hydrogen on an anion near its face. That potential, with D3's dispersion, laid the sheet on the film and set the stack's height. Then r²SCAN+rVV10 relaxed its atoms for up to about eight steps at Γ, and r²SCAN at one other k-point lined up the sheet and the film's middle by the potentials at their atoms. The insulator's edges are medians over 6 cells of the glass alone, which PET-MAD quenched and r²SCAN relaxed. They are from PBE0 with 1/ε∞ of exact exchange, in one snapshot of PET-MAD's zero-point and 300 K vibrations. The sheet is cut from the 2H crystal, as r²SCAN+rVV10 relaxes that. Its edges are the free sheet's in HSE06, each moved as spin–orbit coupling moves r²SCAN's. The code is our DFT code, but for the crystal, the spin–orbit shifts and the glass's ε∞, which are VASP's.", "check_against_measurements": {"summary": "This method failed its check, against 20 barriers for holes by photoemission on MoS₂ and WS₂ of one or more layers. A change of insulator was 1.31 eV off (root mean square), where 0.5 was allowed and predicting no change gives 1.28. The values were 1.0 eV off, and the worst, one each of TiO₂ and ZnO, 2.5 eV. Three changes of channel on silica were 0.95 eV off, against 0.57. Six conduction edges by internal photoemission were from 0.4 eV too low to 1.4 eV too high. These figures are from before hydrogen was tethered to the anions in the melt. The channel's gap, which the barrier for electrons subtracts, is unchecked, as are the density, the permittivity and the bonds.", "properties": {}}, "caveats": ["The barriers rest on the dipoles of the film's faces, which the potential and the assumed amount of hydrogen set, and the standard errors leave that out. The potential feels no long-range field, and nothing keeps a film unpolarised. So a stack's barriers are for the film's middle, between faces whose own can differ by 2 eV. An insulator that is grown on a sheet may meet it quite differently, and its screening of the sheet's gap isn't included.", "A stack has a gap if r²SCAN gives it over 0.3 eV at its one k-point. The others are averaged in, and the mean is unsound if they are the majority.", "By our own rule, a cell is partly crystallised if its cations' strongest Bragg peak is over half a perfect crystal's. Glassy ones have 0.15 to 0.4 of it, and some lie between.", "The hybrid's gaps of these glasses can miss those of real films by about 2 eV either way. Silica's is 9.9 eV against a measured 8.9 (Afanas'ev and Stesmans, 2000).", "The quick quench leaves defects in some films, such as molecules of water, or silicon with under four anions."], "against_photoemission": "This very pair wasn't compared. In the check's SiO₂ on monolayer MoS₂, the insulator's conduction edge over the channel's valence edge is 1.41 eV above one group's measured value. In the check's SiO₂ on multilayer MoS₂, the insulator's conduction edge over the channel's valence edge is 0.97 eV above one group's measured value. Nitrogen moves the valence edge, and this design may miss by another amount.", "this_stack": {"electron_barrier_ev": 2.59, "hole_barrier_ev": 1.562, "r2scan_gap_at_one_k_point_ev": 1.122}, "mean_of_all_stacks": {"electron_barrier_ev": 2.548, "hole_barrier_ev": 1.61, "percent_with_a_gap": 68.75}, "partly_crystallised": false, "strongest_bragg_peak_of_the_cations": 0.187, "closest_pair_across_without_hydrogen": {"atoms": "S–O", "angstrom": 2.9}, "hydrogens_on_no_anion": 0, "quench_ps": 15.0, "structure_from_learned_potential": {"lattice_angstrom": [[11.0, 0.0, 0.0], [-5.5, 9.526, 0.0], [0.0, 0.0, 26.664]], "sites_fractional": [["Mo", 0.1717, 0.6474, 0.0552], ["S", 0.8363, 0.3135, 0.9986], ["S", 0.8381, 0.3159, 0.115], ["Mo", 0.3369, 0.9807, 0.0565], ["S", 0.0037, 0.6478, 0.9972], ["S", 0.0069, 0.6475, 0.113], ["Mo", 0.1705, 0.1476, 0.0565], ["S", 0.8368, 0.8152, 0.9981], ["S", 0.837, 0.8145, 0.1145], ["Mo", 0.3361, 0.4799, 0.0559], ["S", 0.0035, 0.1466, 0.9986], ["S", 0.0048, 0.1491, 0.115], ["Mo", 0.5011, 0.8122, 0.0571], ["S", 0.1702, 0.4796, 0.9973], ["S", 0.1706, 0.4816, 0.1141], ["Mo", 0.5026, 0.3136, 0.0564], ["S", 0.1714, 0.9818, 0.9979], ["S", 0.17, 0.9807, 0.1145], ["Mo", 0.6694, 0.6475, 0.0562], ["S", 0.3366, 0.3132, 0.9979], ["S", 0.3367, 0.3146, 0.1146], ["Mo", 0.838, 0.9814, 0.0572], ["S", 0.5028, 0.6476, 0.9981], ["S", 0.5016, 0.6456, 0.1146], ["Mo", 0.6694, 0.1478, 0.0574], ["S", 0.3382, 0.8156, 0.9979], ["S", 0.3347, 0.8131, 0.1146], ["Mo", 0.8372, 0.481, 0.0561], ["S", 0.5034, 0.1474, 0.9985], ["S", 0.5021, 0.1479, 0.1152], ["Mo", 0.0043, 0.8147, 0.0557], ["S", 0.6695, 0.4807, 0.998], ["S", 0.67, 0.4809, 0.1144], ["Mo", 0.0041, 0.3143, 0.0563], ["S", 0.6692, 0.9788, 0.0005], ["S", 0.6694, 0.9804, 0.1154], ["N", 0.1357, 0.2286, 0.3193], ["O", 0.2298, 0.3529, 0.5396], ["O", 0.6497, 0.325, 0.499], ["Si", 0.6907, 0.4146, 0.8042], ["O", 0.5312, 0.8114, 0.3428], ["O", 0.5193, 0.709, 0.6273], ["N", 0.5812, 0.5237, 0.7123], ["Mg", 0.4579, 0.7689, 0.2609], ["Si", 0.0765, 0.0907, 0.6352], ["N", 0.5002, 0.165, 0.4272], ["Si", 0.034, 0.7173, 0.5404], ["N", 0.8354, 0.9505, 0.4812], ["O", 0.5798, 0.8931, 0.5346], ["Mg", 0.3762, 0.3166, 0.8215], ["N", 0.0675, 0.9151, 0.865], ["O", 0.7381, 0.1647, 0.3817], ["Si", 0.3127, 0.3004, 0.5759], ["Mg", 0.6962, 0.9016, 0.7995], ["Si", 0.4109, 0.4277, 0.7107], ["O", 0.0783, 0.677, 0.7792], ["Mg", 0.6091, 0.6284, 0.7886], ["O", 0.1235, 0.0983, 0.4751], ["O", 0.9915, 0.1769, 0.6362], ["O", 0.1145, 0.634, 0.4393], ["N", 0.8404, 0.4221, 0.8337], ["O", 0.0897, 0.4546, 0.3431], ["N", 0.8483, 0.7323, 0.6852], ["Si", 0.1336, 0.7474, 0.3978], ["N", 0.2073, 0.1334, 0.5922], ["O", 0.6513, 0.3125, 0.3379], ["Si", 0.4047, 0.6922, 0.7351], ["Si", 0.9729, 0.9811, 0.8431], ["O", 0.4366, 0.8704, 0.428], ["O", 0.8452, 0.0887, 0.558], ["O", 0.1523, 0.989, 0.7719], ["Si", 0.2358, 0.5025, 0.5359], ["Mg", 0.1786, 0.3574, 0.38], ["O", 0.2693, 0.0614, 0.288], ["O", 0.3491, 0.0513, 0.7106], ["Si", 0.8259, 0.1286, 0.8741], ["O", 0.0375, 0.9491, 0.3374], ["N", 0.339, 0.535, 0.6973], ["N", 0.309, 0.8937, 0.8186], ["O", 0.7173, 0.9861, 0.6433], ["O", 0.2596, 0.5604, 0.5939], ["Si", 0.6027, 0.4236, 0.5285], ["O", 0.1157, 0.0797, 0.6916], ["Si", 0.2418, 0.1095, 0.7295], ["Si", 0.2538, 0.7561, 0.7818], ["Si", 0.6895, 0.3005, 0.2784], ["O", 0.9758, 0.7185, 0.3835], ["O", 0.8908, 0.6762, 0.2059], ["O", 0.787, 0.1272, 0.8128], ["O", 0.2861, 0.606, 0.2742], ["N", 0.2834, 0.4141, 0.8552], ["Si", 0.9787, 0.0811, 0.4548], ["O", 0.6071, 0.7403, 0.8445], ["Si", 0.7986, 0.2763, 0.7911], ["O", 0.5509, 0.5828, 0.3336], ["Si", 0.7321, 0.0058, 0.5125], ["Si", 0.601, 0.7155, 0.3675], ["O", 0.7692, 0.4478, 0.6697], ["Si", 0.4065, 0.042, 0.2804], ["Mg", 0.385, 0.8416, 0.4996], ["O", 0.8754, 0.9002, 0.7939], ["O", 0.3478, 0.1359, 0.8359], ["O", 0.452, 0.0512, 0.52], ["Si", 0.5777, 0.1606, 0.4846], ["Si", 0.6006, 0.1785, 0.3737], ["Mg", 0.9901, 0.28, 0.3011], ["N", 0.9779, 0.2846, 0.8863], ["O", 0.5769, 0.4532, 0.8243], ["O", 0.4033, 0.9118, 0.2549], ["N", 0.242, 0.7417, 0.3525], ["O", 0.1293, 0.8413, 0.6734], ["N", 0.7155, 0.1285, 0.4778], ["O", 0.9836, 0.692, 0.5995], ["O", 0.691, 0.4563, 0.5802], ["N", 0.322, 0.7905, 0.72], ["O", 0.5299, 0.2233, 0.6239], ["Mg", 0.9649, 0.8069, 0.7588], ["O", 0.8492, 0.6973, 0.2989], ["Si", 0.2994, 0.8979, 0.6808], ["Si", 0.8953, 0.6097, 0.2599], ["N", 0.578, 0.7757, 0.7434], ["Si", 0.7457, 0.5603, 0.7041], ["N", 0.8104, 0.2534, 0.2694], ["Mg", 0.7844, 0.7436, 0.4868], ["O", 0.5997, 0.7223, 0.2361], ["O", 0.9709, 0.8105, 0.5166], ["N", 0.6004, 0.5558, 0.497], ["Si", 0.6905, 0.3366, 0.6202], ["O", 0.8881, 0.3874, 0.4392], ["Mg", 0.6373, 0.5915, 0.2723], ["Mg", 0.4575, 0.0827, 0.7883], ["N", 0.8079, 0.5615, 0.7642], ["O", 0.1978, 0.7753, 0.5326], ["O", 0.4282, 0.3019, 0.5358], ["O", 0.3472, 0.4205, 0.4353], ["N", 0.3288, 0.2808, 0.7431], ["O", 0.5502, 0.6898, 0.4256], ["N", 0.804, 0.2707, 0.6201], ["Mg", 0.9126, 0.3821, 0.6792], ["O", 0.3713, 0.6103, 0.5014], ["O", 0.0903, 0.4601, 0.5093], ["N", 0.9378, 0.3827, 0.752], ["Si", 0.9116, 0.7964, 0.3489], ["O", 0.7766, 0.8, 0.3728], ["Si", 0.3757, 0.5642, 0.6341], ["Si", 0.2152, 0.9755, 0.8322], ["Si", 0.8382, 0.2224, 0.4317], ["Mg", 0.3194, 0.2419, 0.4578], ["O", 0.3793, 0.9215, 0.6279], ["N", 0.9852, 0.2121, 0.4243], ["Si", 0.9806, 0.7909, 0.6435], ["O", 0.6865, 0.1119, 0.8995], ["O", 0.2792, 0.1426, 0.3801], ["Mg", 0.6827, 0.7968, 0.6773], ["Si", 0.4175, 0.8487, 0.3695], ["O", 0.8553, 0.9987, 0.8793], ["Si", 0.3484, 0.0475, 0.3964], ["Mg", 0.3855, 0.0764, 0.5865], ["N", 0.6376, 0.253, 0.7775], ["O", 0.7372, 0.4644, 0.2586], ["Si", 0.1759, 0.1065, 0.326], ["Mg", 0.5353, 0.8874, 0.6073], ["Si", 0.4665, 0.5607, 0.4651], ["O", 0.3104, 0.6439, 0.789], ["Si", 0.8294, 0.1324, 0.6158], ["O", 0.9301, 0.5666, 0.5124], ["Mg", 0.0373, 0.9965, 0.5402], ["Si", 0.1192, 0.3007, 0.8567], ["N", 0.45, 0.0257, 0.3473], ["O", 0.9746, 0.9257, 0.6154], ["Si", 0.1695, 0.5985, 0.3105], ["O", 0.0776, 0.1559, 0.83], ["O", 0.2184, 0.9084, 0.42], ["N", 0.0462, 0.6127, 0.2711], ["O", 0.3816, 0.416, 0.6219], ["Si", 0.9397, 0.5219, 0.7824], ["Si", 0.0021, 0.5088, 0.4746], ["O", 0.5321, 0.1912, 0.2571], ["H", 0.1009, 0.643, 0.2381], ["H", 0.7909, 0.2016, 0.236], ["H", 0.6411, 0.756, 0.2037], ["H", 0.9639, 0.7701, 0.1982], ["H", 0.325, 0.518, 0.8618], ["H", 0.9672, 0.3685, 0.8951], ["H", 0.6572, 0.0717, 0.9326], ["H", 0.6402, 0.7371, 0.8774]]}, "structure_after_r2scan": {"lattice_angstrom": [[11.0, 0.0, 0.0], [-5.5, 9.526, 0.0], [0.0, 0.0, 26.664]], "sites_fractional": [["Mo", 0.1793, 0.6166, 0.0546], ["S", 0.8449, 0.2839, 0.9977], ["S", 0.8458, 0.2841, 0.1142], ["Mo", 0.3451, 0.9499, 0.0557], ["S", 0.012, 0.6162, 0.996], ["S", 0.0142, 0.6175, 0.1128], ["Mo", 0.179, 0.1165, 0.0549], ["S", 0.8459, 0.7839, 0.9954], ["S", 0.8451, 0.7857, 0.1119], ["Mo", 0.3452, 0.4494, 0.0548], ["S", 0.0137, 0.1183, 0.996], ["S", 0.012, 0.1163, 0.1134], ["Mo", 0.511, 0.7822, 0.0553], ["S", 0.1786, 0.4495, 0.9962], ["S", 0.1793, 0.4503, 0.1136], ["Mo", 0.5122, 0.2837, 0.0554], ["S", 0.18, 0.9504, 0.9962], ["S", 0.1775, 0.9494, 0.1138], ["Mo", 0.6787, 0.617, 0.0544], ["S", 0.3459, 0.283, 0.9963], ["S", 0.345, 0.2832, 0.1136], ["Mo", 0.8462, 0.9512, 0.0541], ["S", 0.5113, 0.6164, 0.9961], ["S", 0.5119, 0.6155, 0.1133], ["Mo", 0.6781, 0.1171, 0.0559], ["S", 0.3458, 0.7842, 0.9965], ["S", 0.3449, 0.7823, 0.114], ["Mo", 0.8456, 0.4508, 0.0554], ["S", 0.5111, 0.1166, 0.9972], ["S", 0.5115, 0.1171, 0.1144], ["Mo", 0.0125, 0.7838, 0.0543], ["S", 0.6789, 0.4497, 0.9964], ["S", 0.6789, 0.4514, 0.1137], ["Mo", 0.0124, 0.2837, 0.0553], ["S", 0.6767, 0.949, 0.9974], ["S", 0.6792, 0.9494, 0.1137], ["N", 0.1367, 0.2383, 0.3183], ["O", 0.2286, 0.3605, 0.5395], ["O", 0.6475, 0.3329, 0.4991], ["Si", 0.6878, 0.423, 0.8046], ["O", 0.5271, 0.8178, 0.343], ["O", 0.5176, 0.7166, 0.6271], ["N", 0.5775, 0.5288, 0.7134], ["Mg", 0.455, 0.7745, 0.2611], ["Si", 0.0752, 0.0981, 0.6358], ["N", 0.4961, 0.1719, 0.4273], ["Si", 0.0329, 0.7232, 0.5412], ["N", 0.8341, 0.9584, 0.4822], ["O", 0.5779, 0.901, 0.5352], ["Mg", 0.3749, 0.3249, 0.8225], ["N", 0.0675, 0.9261, 0.8672], ["O", 0.7334, 0.1713, 0.3818], ["Si", 0.3117, 0.3092, 0.5761], ["Mg", 0.6951, 0.9121, 0.7983], ["Si", 0.4073, 0.4349, 0.7113], ["O", 0.0769, 0.685, 0.78], ["Mg", 0.6077, 0.6376, 0.7894], ["O", 0.1228, 0.1071, 0.4752], ["O", 0.9908, 0.1845, 0.6361], ["O", 0.1087, 0.6426, 0.4394], ["N", 0.8369, 0.4297, 0.834], ["O", 0.0879, 0.4622, 0.3438], ["N", 0.8447, 0.7399, 0.6852], ["Si", 0.1292, 0.7552, 0.3976], ["N", 0.2071, 0.1421, 0.5931], ["O", 0.6479, 0.32, 0.338], ["Si", 0.4023, 0.7004, 0.7353], ["Si", 0.9714, 0.9895, 0.8443], ["O", 0.433, 0.8785, 0.4281], ["O", 0.8424, 0.099, 0.5582], ["O", 0.1495, 0.9965, 0.7733], ["Si", 0.2339, 0.5101, 0.536], ["Mg", 0.1767, 0.3637, 0.3799], ["O", 0.2675, 0.0683, 0.2868], ["O", 0.3452, 0.0592, 0.7112], ["Si", 0.8244, 0.1357, 0.8742], ["O", 0.036, 0.9573, 0.3359], ["N", 0.3366, 0.543, 0.6974], ["N", 0.3062, 0.9008, 0.82], ["O", 0.7163, 0.9959, 0.6436], ["O", 0.257, 0.5672, 0.5941], ["Si", 0.6011, 0.4311, 0.5291], ["O", 0.1121, 0.086, 0.6924], ["Si", 0.2382, 0.1172, 0.7307], ["Si", 0.2523, 0.7641, 0.7828], ["Si", 0.687, 0.3071, 0.2786], ["O", 0.9718, 0.7263, 0.3823], ["O", 0.8933, 0.6764, 0.204], ["O", 0.7851, 0.135, 0.8132], ["O", 0.2821, 0.6126, 0.2741], ["N", 0.2815, 0.4212, 0.8573], ["Si", 0.9768, 0.0892, 0.4556], ["O", 0.6066, 0.7528, 0.8449], ["Si", 0.7962, 0.2849, 0.7917], ["O", 0.5466, 0.588, 0.3355], ["Si", 0.73, 0.0139, 0.5129], ["Si", 0.5986, 0.7239, 0.368], ["O", 0.7683, 0.4572, 0.6706], ["Si", 0.4044, 0.0484, 0.2801], ["Mg", 0.3842, 0.8497, 0.5], ["O", 0.8749, 0.9096, 0.7949], ["O", 0.3457, 0.1443, 0.8371], ["O", 0.4497, 0.0588, 0.5203], ["Si", 0.5752, 0.1683, 0.4848], ["Si", 0.5968, 0.186, 0.374], ["Mg", 0.9913, 0.2898, 0.3007], ["N", 0.9742, 0.2931, 0.8863], ["O", 0.5748, 0.462, 0.8252], ["O", 0.403, 0.9192, 0.2542], ["N", 0.2386, 0.7494, 0.3527], ["O", 0.1255, 0.8481, 0.6747], ["N", 0.7124, 0.1354, 0.4777], ["O", 0.9825, 0.699, 0.6002], ["O", 0.6894, 0.4646, 0.5809], ["N", 0.3194, 0.7987, 0.7208], ["O", 0.5307, 0.2318, 0.6249], ["Mg", 0.9617, 0.8146, 0.7584], ["O", 0.8465, 0.7062, 0.2972], ["Si", 0.2962, 0.9058, 0.6817], ["Si", 0.8921, 0.6151, 0.2596], ["N", 0.5761, 0.7832, 0.7431], ["Si", 0.7425, 0.5683, 0.7049], ["N", 0.8097, 0.2625, 0.2693], ["Mg", 0.7829, 0.7518, 0.4895], ["O", 0.5954, 0.725, 0.2371], ["O", 0.9716, 0.818, 0.5172], ["N", 0.5984, 0.5637, 0.498], ["Si", 0.6912, 0.3461, 0.621], ["O", 0.8853, 0.3943, 0.4392], ["Mg", 0.6296, 0.592, 0.274], ["Mg", 0.4554, 0.09, 0.7895], ["N", 0.806, 0.5712, 0.765], ["O", 0.1964, 0.7799, 0.5333], ["O", 0.4264, 0.3089, 0.536], ["O", 0.3473, 0.4292, 0.4357], ["N", 0.3243, 0.2885, 0.7441], ["O", 0.5505, 0.6998, 0.4264], ["N", 0.8066, 0.2826, 0.6204], ["Mg", 0.9126, 0.3916, 0.6804], ["O", 0.3697, 0.6183, 0.5016], ["O", 0.0894, 0.4673, 0.5085], ["N", 0.9369, 0.3914, 0.7532], ["Si", 0.909, 0.8054, 0.3475], ["O", 0.7744, 0.811, 0.3708], ["Si", 0.374, 0.572, 0.6343], ["Si", 0.2135, 0.9836, 0.8335], ["Si", 0.8353, 0.2291, 0.4316], ["Mg", 0.32, 0.2511, 0.4584], ["O", 0.3766, 0.9299, 0.6288], ["N", 0.9815, 0.2174, 0.4236], ["Si", 0.978, 0.7979, 0.644], ["O", 0.6855, 0.1151, 0.902], ["O", 0.2775, 0.1497, 0.3788], ["Mg", 0.681, 0.8052, 0.677], ["Si", 0.4136, 0.8558, 0.3697], ["O", 0.8543, 0.0069, 0.8808], ["Si", 0.345, 0.054, 0.3961], ["Mg", 0.3862, 0.0858, 0.5872], ["N", 0.6348, 0.2608, 0.7783], ["O", 0.7329, 0.471, 0.2591], ["Si", 0.1751, 0.1149, 0.3249], ["Mg", 0.5333, 0.8958, 0.6081], ["Si", 0.4659, 0.5695, 0.4656], ["O", 0.3101, 0.6529, 0.7896], ["Si", 0.8291, 0.1423, 0.616], ["O", 0.9276, 0.5722, 0.5135], ["Mg", 0.0408, 0.0046, 0.5405], ["Si", 0.1171, 0.3088, 0.8577], ["N", 0.4469, 0.0327, 0.3469], ["O", 0.9741, 0.9333, 0.6155], ["Si", 0.1664, 0.6054, 0.311], ["O", 0.0748, 0.1643, 0.8306], ["O", 0.2137, 0.9162, 0.4198], ["N", 0.0421, 0.6174, 0.2718], ["O", 0.3817, 0.4253, 0.6217], ["Si", 0.9377, 0.5306, 0.7833], ["Si", 0.9991, 0.5157, 0.4747], ["O", 0.5305, 0.1977, 0.257], ["H", 0.0923, 0.6375, 0.238], ["H", 0.7841, 0.2023, 0.2377], ["H", 0.6437, 0.7634, 0.206], ["H", 0.9677, 0.7697, 0.1962], ["H", 0.3248, 0.5251, 0.8643], ["H", 0.9627, 0.3767, 0.8948], ["H", 0.6429, 0.0427, 0.9272], ["H", 0.6445, 0.7531, 0.8773]]}, "definitions": "The barrier for holes is the channel's valence edge less the insulator's, and that for electrons is the insulator's conduction edge less the channel's. By our own rule, the glass's valence edge passes over one filled level for every 20 anions, which in oxides usually puts it 0.2 to 0.7 eV under the highest, and with nitrogen can put it further. Its conduction edge passes over up to as many empty levels that are spread over fewer than ten atoms.", "run_times": ["r²SCAN and HSE06 on the channel in our DFT code, 2 runs (3 to 12 atoms): 8 to 30 s each on 16 vCPUs (AMD EPYC, Intel Xeon).", "melt, quench and vibrations of the glass with PET-MAD, 6 runs (124 atoms): 2,067 to 3,829 s each on 4 vCPUs (AMD EPYC).", "r²SCAN relaxation of the glass in our DFT code, 6 runs (124 atoms): 126 to 551 s each on 16 vCPUs (AMD EPYC, Intel Xeon).", "levels of the glass in our DFT code, once with HSE06 and twice with dielectric-dependent PBE0, 6 runs (124 atoms): 183 to 362 s each on 16 vCPUs (AMD EPYC, Intel Xeon).", "melt and quench of the film with PET-MAD, 16 runs (150 atoms): 918 to 3,457 s each on 4 vCPUs (AMD EPYC, Intel Xeon).", "relaxation of the sheet on the film with PET-MAD and D3, 16 runs (186 atoms): 494 to 1,458 s each on 4 vCPUs (AMD EPYC).", "r²SCAN+rVV10 relaxation of the stack in our DFT code, 16 runs (186 atoms): 57 to 361 s each on 16 vCPUs (AMD EPYC, Intel Xeon)."]}